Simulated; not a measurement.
{"material": "amorphous SiO₂/largely crystalline HfO₂ with an oxide layer of 75% Ga and 25% La", "family": "dipole layers between amorphous silica and largely crystalline hafnia", "design": {"dopant": "Ga", "codopant": "La", "share": 25}, "added_cations_1e14_per_cm2": {"Ga": 5.44, "La": 1.81}, "method": "Learned potentials made this structure. NEP89 quenched the two films, and PET-MAD relaxed them, and then, with every mass set to 25 u, melted the middle of the stack at 5000 K, held it at 3200 K for 4.5 ps, cooled it to 1400 K in 9 ps and then to 100 K, and relaxed it. r²SCAN at 500 eV (PAW, Γ point, dipole correction) then relaxed it for up to 12 steps, towards 0.12 eV/Å. Atoms tagged 0 stayed where the potentials put them, and those tagged 2 moved as one body. The undoped stacks' and crystalline oxides' values were calculated beforehand in the DFT code, with the same PAW files. A threshold shift is the vacuum step of a blank, which is the same stack with a layer of HfO₂, less this stack's.", "check_against_measurements": "This method missed its check: for six elements, differences between mean shifts were 0.32 V off, where 0.25 was allowed and predicting no change gives 0.44. That supports a large change's direction, and not its size. The other quantities are unchecked. No measured shift was compared for Ga.", "limits": "There is no silicon channel, gate metal or fixed charge, and the layer was put at the interface by hand. The potentials have no explicit long-range electrostatics. PET-MAD's energies favour large dipoles more than r²SCAN's do, so it probably exaggerates differences between layers. The slab's free faces can set its gap. The melt's height is fixed by an assumed volume for each oxide, which the added thickness mostly repeats.", "note": "This is one small glass. Its step scatters from glass to glass by 0.6 to 1.2 V, depending on the layer, so only the mean of many is a prediction. A state's shares are as the DFT code divides it among the atoms, and another division would give other shares.", "zero_of_the_shifts": "The blank only adds HfO₂ to HfO₂, which should shift nothing, yet its vacuum step lies 0.26 ± 0.05 V from that of the stack with no layer, for an unknown cause. So the zero of these shifts is unsure by about that much, and those from the blank were mostly more negative than the measured ones. This layer's mean shift is negative from the blank and positive from the stack with no layer, so the calculation doesn't show which way it moves a threshold.", "threshold_shift_of_all_cells_V": {"mean": -0.151, "standard_error": 0.07, "cells": 128, "mean_from_the_stack_with_no_layer": 0.114}, "r2SCAN": {"vacuum_step_hafnia_less_silica_eV": -1.7, "slab_gap_eV": 4.298, "highest_filled_state_shares": {"Si": 0.02, "O": 0.95, "Hf": 0.03, "Ga": 0.0, "La": 0.0}, "lowest_empty_state_shares": {"Si": 0.06, "O": 0.56, "Hf": 0.05, "Ga": 0.23, "La": 0.11}, "threshold_shift_V": 0.006, "largest_force_left_eV_per_angstrom": 0.109, "dopants": {"Ga": {"effective_coordination_number": 4.06, "oxygen_bond_angstrom": 1.866, "share_of_its_oxygens_on_Si": 0.68, "share_of_its_oxygens_on_Hf": 0.26}, "La": {"effective_coordination_number": 4.28, "oxygen_bond_angstrom": 2.403, "share_of_its_oxygens_on_Si": 0.88, "share_of_its_oxygens_on_Hf": 0.12}}, "Si_O_Si_bridges": 38, "oxygens_on_one_Si": 20, "O_O_bonds": 0}, "structure_from_the_learned_potentials": {"cell_angstrom": [10.5, 10.5, 29.0], "elements": "Si O O O O O Si O O O O O Si Si O Si O O O Si O O O Si O Si Si Si O O Si Si O Si Si Si O O O Si Si O Si O O Si O O O O O Si O Si O O O O Si O Si O Si O O O O O O O O O O O O O O O Hf Hf O O O O O Hf Hf Hf Hf O O O O O O O Hf O Hf Hf O Hf O Hf Hf O O O O O Hf O O O O O O Hf O O O Hf O O Hf Hf O Hf O O Hf O Hf Hf O Hf O O O O O O Hf Hf Ga La Ga O O Ga O O Ga O Ga O O O O Ga O La O O", "tags": "11011111001111111000010010000111011000100000100000101010101000101110011111122212122121211121221121222221222111211212211212111112221221221112221111111111111111111111", "positions_angstrom": [[10.082, 5.324, 12.607], [0.044, 2.111, 10.116], [5.498, 1.942, 7.819], [6.869, 6.838, 11.006], [6.839, 9.403, 11.761], [2.908, 6.303, 10.827], [2.078, 6.141, 9.434], [0.862, 6.107, 13.136], [8.62, 5.064, 6.719], [3.021, 6.167, 8.025], [4.901, 5.268, 12.323], [9.322, 6.163, 11.46], [6.114, 8.229, 10.926], [7.16, 9.453, 13.353], [1.092, 9.216, 13.155], [10.494, 7.079, 16.752], [7.357, 4.267, 11.153], [2.45, 4.68, 5.816], [6.457, 4.384, 8.048], [3.416, 8.642, 6.28], [3.221, 0.674, 7.459], [8.368, 5.798, 9.173], [1.993, 8.897, 7.076], [6.089, 3.212, 6.996], [3.455, 7.025, 13.557], [8.752, 9.887, 7.341], [2.376, 6.126, 6.51], [6.188, 8.374, 7.831], [5.011, 3.895, 5.993], [3.944, 1.483, 9.886], [0.912, 3.482, 10.65], [3.52, 1.847, 11.406], [9.232, 0.253, 6.042], [7.951, 5.692, 10.727], [0.581, 1.761, 15.383], [0.744, 7.982, 7.602], [3.233, 3.182, 7.811], [9.786, 8.64, 7.513], [1.065, 7.407, 9.127], [7.53, 5.58, 7.835], [8.826, 3.444, 6.62], [0.48, 1.343, 7.659], [0.002, 1.269, 6.099], [3.533, 9.895, 5.25], [1.213, 4.72, 9.631], [3.462, 3.5, 6.212], [7.404, 2.807, 6.149], [4.726, 8.61, 7.213], [8.807, 0.345, 8.66], [3.287, 2.171, 5.305], [7.041, 3.058, 13.695], [3.953, 1.818, 8.36], [8.312, 0.132, 13.494], [2.821, 0.724, 5.852], [2.285, 2.912, 11.25], [9.991, 2.781, 5.692], [2.911, 0.499, 12.043], [9.069, 2.975, 8.162], [3.991, 6.535, 12.065], [6.768, 6.92, 7.413], [9.789, 1.638, 8.719], [0.836, 6.633, 6.672], [3.642, 7.14, 15.234], [7.237, 9.408, 7.167], [8.927, 5.16, 13.759], [4.8, 2.405, 12.188], [10.026, 2.83, 14.766], [3.229, 7.18, 5.599], [1.272, 0.677, 5.338], [9.941, 7.408, 15.219], [4.673, 7.966, 11.605], [6.059, 8.694, 9.393], [1.338, 4.069, 18.782], [8.906, 3.556, 18.047], [8.776, 1.908, 20.095], [10.041, 5.418, 23.701], [1.984, 5.424, 23.74], [7.552, 3.676, 21.932], [2.344, 2.207, 18.423], [0.836, 0.168, 23.321], [8.844, 8.897, 20.091], [10.078, 3.668, 21.744], [1.985, 8.918, 23.741], [3.741, 7.362, 18.094], [4.785, 5.43, 23.682], [9.926, 0.167, 19.703], [3.416, 8.923, 22.206], [10.123, 3.525, 19.608], [2.658, 5.506, 17.887], [3.592, 8.94, 20.134], [4.787, 1.929, 23.684], [1.43, 6.873, 19.038], [10.078, 7.17, 21.744], [4.827, 7.175, 21.724], [0.775, 1.703, 19.584], [6.398, 3.697, 17.94], [8.669, 5.426, 22.228], [9.014, 0.452, 17.93], [8.668, 1.926, 22.228], [0.836, 7.171, 23.323], [7.554, 7.178, 21.933], [6.077, 0.178, 23.316], [4.786, 8.927, 23.68], [2.332, 8.776, 18.581], [0.837, 3.67, 23.323], [2.298, 0.17, 21.923], [4.826, 3.673, 21.728], [0.842, 9.218, 19.804], [5.905, 8.953, 19.191], [3.748, 5.431, 19.934], [6.078, 3.677, 23.316], [9.302, 6.71, 17.817], [6.416, 6.921, 17.826], [7.226, 5.428, 23.745], [3.636, 1.982, 20.064], [2.3, 3.673, 21.926], [10.041, 8.926, 23.7], [6.152, 8.812, 17.073], [1.084, 5.943, 16.639], [1.988, 1.919, 23.74], [6.118, 1.84, 19.641], [6.078, 7.178, 23.313], [6.335, 5.381, 19.817], [0.339, 8.632, 17.279], [5.137, 7.059, 19.583], [7.651, 5.304, 18.15], [7.638, 2.078, 15.962], [3.417, 1.922, 22.209], [7.228, 1.929, 23.75], [7.55, 0.179, 21.934], [5.077, 3.694, 19.552], [7.226, 8.929, 23.746], [3.416, 5.425, 22.208], [4.878, 0.216, 19.458], [2.297, 7.173, 21.921], [8.668, 8.928, 22.227], [9.133, 5.439, 20.008], [1.698, 1.429, 14.216], [3.72, 3.66, 17.994], [4.825, 0.176, 21.727], [10.046, 1.92, 23.697], [10.076, 0.166, 21.741], [10.113, 7.344, 19.679], [7.442, 1.905, 18.028], [5.992, 3.802, 12.28], [0.124, 0.618, 12.704], [8.374, 3.697, 15.005], [7.411, 7.932, 13.822], [7.916, 8.918, 16.306], [9.466, 9.809, 16.553], [2.293, 8.123, 15.377], [1.324, 2.054, 16.749], [7.05, 1.347, 14.387], [4.823, 8.241, 15.591], [1.022, 7.638, 14.05], [0.007, 3.891, 11.938], [5.952, 10.343, 14.139], [5.997, 0.346, 17.563], [7.822, 5.278, 15.973], [8.258, 6.64, 14.763], [3.174, 0.158, 18.169], [3.307, 10.092, 14.029], [3.628, 5.776, 16.039], [10.329, 0.29, 15.332]]}, "structure_after_r2SCAN": {"cell_angstrom": [10.5, 10.5, 29.0], "elements": "Si O O O O O Si O O O O O Si Si O Si O O O Si O O O Si O Si Si Si O O Si Si O Si Si Si O O O Si Si O Si O O Si O O O O O Si O Si O O O O Si O Si O Si O O O O O O O O O O O O O O O Hf Hf O O O O O Hf Hf Hf Hf O O O O O O O Hf O Hf Hf O Hf O Hf Hf O O O O O Hf O O O O O O Hf O O O Hf O O Hf Hf O Hf O O Hf O Hf Hf O Hf O O O O O O Hf Hf Ga La Ga O O Ga O O Ga O Ga O O O O Ga O La O O", "tags": "11011111001111111000010010000111011000100000100000101010101000101110011111122212122121211121221121222221222111211212211212111112221221221112221111111111111111111111", "positions_angstrom": [[10.009, 5.367, 12.651], [-0.001, 2.145, 10.135], [5.498, 1.942, 7.819], [6.947, 6.981, 11.125], [6.605, 9.55, 11.773], [2.8, 6.276, 10.85], [2.037, 6.144, 9.422], [0.745, 6.168, 13.266], [8.62, 5.064, 6.719], [3.021, 6.167, 8.025], [4.833, 5.339, 12.326], [9.358, 6.19, 11.43], [6.051, 8.282, 10.937], [6.909, 9.614, 13.368], [0.851, 9.336, 13.105], [10.157, 7.333, 16.739], [7.307, 4.366, 11.148], [2.45, 4.68, 5.816], [6.457, 4.384, 8.048], [3.416, 8.642, 6.28], [3.221, 0.674, 7.459], [8.329, 5.856, 9.183], [1.993, 8.897, 7.076], [6.089, 3.212, 6.996], [3.394, 7.116, 13.547], [8.752, 9.887, 7.341], [2.376, 6.126, 6.51], [6.188, 8.374, 7.831], [5.011, 3.895, 5.993], [3.905, 1.475, 9.885], [0.861, 3.545, 10.646], [3.456, 1.914, 11.38], [9.232, 0.253, 6.042], [7.942, 5.78, 10.744], [0.332, 1.948, 15.358], [0.744, 7.982, 7.602], [3.233, 3.182, 7.811], [9.786, 8.64, 7.513], [1.056, 7.429, 9.124], [7.53, 5.58, 7.835], [8.826, 3.444, 6.62], [0.48, 1.343, 7.659], [0.002, 1.269, 6.099], [3.533, 9.895, 5.25], [1.12, 4.752, 9.583], [3.462, 3.5, 6.212], [7.404, 2.807, 6.149], [4.726, 8.61, 7.213], [8.807, 0.345, 8.66], [3.287, 2.171, 5.305], [6.887, 3.196, 13.683], [3.953, 1.818, 8.36], [8.073, 0.281, 13.515], [2.821, 0.724, 5.852], [2.276, 3.024, 11.174], [9.991, 2.781, 5.692], [2.78, 0.624, 12.063], [9.069, 2.975, 8.162], [3.892, 6.58, 12.062], [6.768, 6.92, 7.413], [9.789, 1.638, 8.719], [0.836, 6.633, 6.672], [3.416, 7.296, 15.213], [7.237, 9.408, 7.167], [8.758, 5.284, 13.728], [4.742, 2.477, 12.146], [9.775, 3.019, 14.77], [3.229, 7.18, 5.599], [1.272, 0.677, 5.338], [9.638, 7.617, 15.185], [4.581, 7.952, 11.496], [6.071, 8.686, 9.39], [0.961, 4.324, 18.789], [8.554, 3.811, 18.04], [8.372, 2.176, 20.088], [9.627, 5.693, 23.707], [1.57, 5.699, 23.746], [7.138, 3.951, 21.938], [1.967, 2.467, 18.448], [0.422, 0.444, 23.327], [8.448, 9.167, 20.093], [9.665, 3.943, 21.75], [1.571, 9.192, 23.746], [3.369, 7.626, 18.107], [4.372, 5.705, 23.688], [9.538, 0.436, 19.711], [3.003, 9.198, 22.212], [9.741, 3.792, 19.611], [2.299, 5.759, 17.905], [3.2, 9.216, 20.146], [4.373, 2.204, 23.69], [1.048, 7.142, 19.065], [9.664, 7.445, 21.75], [4.413, 7.45, 21.729], [0.38, 1.974, 19.582], [6.04, 3.946, 17.947], [8.255, 5.701, 22.234], [8.685, 0.721, 17.918], [8.255, 2.201, 22.234], [0.423, 7.446, 23.328], [7.14, 7.453, 21.938], [5.663, 0.453, 23.322], [4.372, 9.202, 23.686], [1.962, 9.034, 18.589], [0.424, 3.944, 23.329], [1.884, 0.445, 21.928], [4.412, 3.948, 21.733], [0.436, 9.487, 19.776], [5.533, 9.21, 19.221], [3.361, 5.703, 19.94], [5.665, 3.952, 23.321], [8.958, 6.979, 17.8], [6.084, 7.19, 17.852], [6.812, 5.703, 23.751], [3.248, 2.243, 20.081], [1.887, 3.948, 21.931], [9.628, 9.201, 23.706], [5.846, 9.067, 17.091], [0.755, 6.202, 16.654], [1.574, 2.194, 23.746], [5.729, 2.103, 19.654], [5.665, 7.452, 23.318], [5.95, 5.635, 19.812], [0.041, 8.883, 17.224], [4.766, 7.321, 19.595], [7.286, 5.555, 18.13], [7.34, 2.278, 15.985], [3.004, 2.197, 22.214], [6.815, 2.204, 23.756], [7.136, 0.454, 21.94], [4.704, 3.948, 19.562], [6.812, 9.204, 23.752], [3.003, 5.7, 22.214], [4.498, 0.471, 19.462], [1.884, 7.448, 21.927], [8.254, 9.203, 22.232], [8.734, 5.706, 19.998], [1.447, 1.602, 14.197], [3.354, 3.909, 18.018], [4.411, 0.451, 21.733], [9.632, 2.195, 23.702], [9.663, 0.441, 21.747], [9.725, 7.616, 19.682], [7.082, 2.164, 18.046], [5.915, 3.889, 12.235], [-0.103, 0.745, 12.69], [8.127, 3.859, 15.023], [7.146, 8.096, 13.845], [7.595, 9.208, 16.327], [9.152, 10.076, 16.546], [2.057, 8.27, 15.277], [1.035, 2.262, 16.738], [6.835, 1.504, 14.397], [4.542, 8.446, 15.615], [0.736, 7.787, 14.041], [-0.007, 3.939, 11.976], [5.707, 10.508, 14.149], [5.635, 0.595, 17.599], [7.547, 5.461, 15.938], [8.018, 6.759, 14.683], [2.804, 0.415, 18.178], [3.084, 10.25, 14.062], [3.349, 5.979, 16.093], [10.084, 0.481, 15.322]]}, "run_times": ["melt and quench of 2 cells with the learned potential PET-MAD, 64 runs (164 atoms): 2,254 to 5,695 s each on 4 vCPUs (AMD EPYC, Intel Xeon).", "r²SCAN relaxation, 128 runs (164 atoms): 129 to 1,368 s each on 16 vCPUs (AMD EPYC, Intel Xeon).", "HSE06 single point, 4 runs (164 atoms): 398 to 776 s each on 16 vCPUs (AMD EPYC)."]}